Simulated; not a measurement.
{"formula": "In6MoO12", "space_group": "R-3", "property": "point defect", "of": {"defect": "interstitial In"}, "method": {"name": "DD-RSH-CAM supercell at one k-point, with the atoms held where r²SCAN left them after a search in PBEsol, and corrected for its size", "program": "VASP 6.6.1, with our DFT code for the band gap and the permittivities, and pydefect 0.10.1 for the correction"}, "notes": ["Charges from +3 to +1 were calculated, in a supercell of 76 atoms whose images lie 9.5 Å apart. There, at one mean-value k-point, away from Γ, VASP relaxed seven defect structures with PBEsol, and then, with r²SCAN, the best at each charge that the defect held. A relaxation stops, often at its first step in the second functional, once it is predicted to gain under 4 meV more in the first or 8 meV in the second, and that gain is counted. One that runs out of steps may have up to 50 meV left. The size correction (after Kumagai and Oba) uses a static permittivity of 21 to 99 by axis.", "VASP then ran DD-RSH-CAM on three of the defect's structures and on the perfect cell, with the atoms held. Those are the states that were stable in r²SCAN or might become so, and the hybrid hasn't tested any other charge. The valence-band top is the perfect cell's highest level, moved by r²SCAN's step from its k-point to the true top, and the gap of 4.5 eV is DD-RSH-CAM's by our DFT code. DD-RSH-CAM's share of exact exchange falls from 100% at short range to 19% at long range, which is the inverse of the crystal's electronic permittivity, and is half way between at 0.3 Å. Where a band edge is made of d levels whose shell isn't full, DD-RSH-CAM's gap can be far too wide: by 1 to 3 eV in the monoxides from MnO to NiO (Liu et al., 2020, J. Phys.: Condens. Matter 32, 015502). In our tests it is 0.7 eV too wide in TiO₂, whose shell is empty, and in LiCoO₂, whose cobalt has no moment, it is 6.5 eV where HSE06 gives 4.2.", "Each charge's spin was chosen at a k-point that splits degenerate levels, and in PBEsol unless another came close there, so a higher one may be the true one. Only its likeliest places were calculated, so a lower one may have been missed. Only the nearest neighbours are listed, so longer bonds may be left out.", "The remaining notes are on the crystal's structure and ground state.", "The gap in r²SCAN is typically 20 to 30% too narrow, by our tests."], "caution": "Some of these results are doubtful; see the notes after them.", "structure": {"cell": {"a": 9.508, "c": 8.951}, "sites": [["In", "18f", 0.0336, 0.2497, 0.6445], ["Mo", "3a", 0, 0, 0], ["O", "18f", 0.0172, 0.1768, 0.8814], ["O", "18f", 0.0195, 0.2187, 0.3946]], "relaxed_in": "r²SCAN", "starting_structure": "a calculated one from the Alexandria database"}, "values": {"host_band_gap_eV": 4.51, "stable_charges": null, "transition_levels": [{"charges": "+3/+2", "above_valence_band_eV": 3.09, "below_conduction_band_eV": 1.42}, {"charges": "+2/+1", "above_valence_band_eV": null, "below_conduction_band_eV": null}, {"charges": "+1/0", "above_valence_band_eV": null, "below_conduction_band_eV": null}]}, "ground_state": {"method": "r²SCAN", "program": "our DFT code", "energy_above_hull_meV_per_atom": 32, "magnetic_order": "none"}, "notes_on_the_results": {"notes": ["As the Fermi level rises through the gap, the defect's charge seems to go from +3 to +2, then +1, then 0. (+3/+2) lies 3.09 eV above the valence-band top and 1.42 eV below the conduction-band bottom. (+2/+1) isn't settled: at a charge of +1, a further electron may well be held like the one before it, but this method can't show by how much. (+1/0) isn't settled: at a charge of +1, a further electron may well be held like the one before it, but this method can't show by how much. It isn't known whether the defect can turn negative.", "Counting from the valence-band top, the study from r²SCAN's energies, in HSE06's gap of 3.7 eV, has (+3/+2) at 2.68 eV; (+2/+1) not settled; (+1/0) not settled. That puts (+3/+2) 0.99 eV below HSE06's conduction-band bottom. That study's energy at a charge of +2 isn't plain r²SCAN's, whose self-interaction tends to spread a carrier. The trapped electron's energy is taken from its orbital, as calculated in the same structure without that carrier. Not all of that study's levels are settled.", "At a charge of +3, it has 6 O at 2.15 Å. At a charge of +2, with one unpaired electron and 81% of the atoms' spin on one Mo, it has 6 O at 2.12 to 2.19 Å.", "At a charge of +3, DD-RSH-CAM leaves a force of 0.8 eV/Å, net of any in the perfect cell, on an atom, so that state might gain up to some tenths of an eV by relaxing. With self-interaction taken out, the study in r²SCAN traps an electron 0.99 eV from the conduction-band bottom, at a charge of +2. Methods can differ by half an eV or more on such a carrier, even on one structure."], "on_the_method": {"known_error": "This sort of defect wasn't checked systematically, but donors' levels deeper than 0.1 eV were 0.4 eV from measured ones on average, and anion vacancies' 0.2 eV."}}, "run_times": {"this_property": ["Our DFT code, r²SCAN DFPT permittivity and Born charges with their ground state (19 atoms, 81 k-points, further k-points of its own for the field's response): 20 s on 16 vCPUs (AMD EPYC).", "Our DFT code, RPA@r²SCAN dielectric matrix at one q-point with its ground state (19 atoms, 4 k-points, 974 empty bands, 150 eV screening cutoff): 18 s on 16 vCPUs (AMD EPYC).", "Our DFT code, DD-RSH-CAM single point (19 atoms, 54 k-points): 71 s on 16 vCPUs (AMD EPYC).", "Our DFT code, DD-RSH-CAM's screened stand-in single point with band energies (19 atoms, 54 k-points, bands at 3 k-points): 75 s on 16 vCPUs (AMD EPYC).", "Our DFT code, r²SCAN single point (19 atoms, 54 k-points): 9 s on 4 vCPUs (Intel Xeon 6975P-C).", "Our DFT code, HSE06 single point with band energies (19 atoms, 54 k-points, bands at 3 k-points): 57 s on 16 vCPUs (AMD EPYC).", "Our DFT code, r²SCAN single point with band energies (19 atoms, 100 k-points, bands at 4 k-points): 5 s on 16 vCPUs (Intel Xeon).", "Our DFT code, r²SCAN DFPT Γ-point phonons, permittivity and Born charges with their ground state (19 atoms, 81 k-points, further k-points of its own for the field's response): 62 s on 16 vCPUs (AMD EPYC).", "Our DFT code, r²SCAN DFPT Γ-point phonons with their ground state (19 atoms, 275 k-points): 84 s on 16 vCPUs (AMD EPYC).", "pydefect, finite-size charge corrections, 20 runs: 2 to 6 s each on 4 vCPUs, summing to 57 s.", "Its runs, timed or not, include those on the perfect crystal, and the semilocal search for the defect's structures."]}}